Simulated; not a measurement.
{"formula": "LiCl", "space_group": "Fm-3m", "property": "a U for most anions' p and metals' d shells, and the gap", "method": {"name": "ACBN0, starting from the crystal as relaxed in r²SCAN", "program": "Octopus 16.4; Quantum ESPRESSO 7.5", "run_in": "PBEsol+U by ACBN0", "as_run": ["Octopus calculated a U, less its J, for each shell below, from its own orbitals and occupations by ACBN0, self-consistently in PBEsol, without spin or spin–orbit coupling and with no atom moved."], "by_quantity": ["band gap: PBEsol with ACBN0's U's"], "in_general": "ACBN0 gives most anions' p shells and most metals' filled or filling d shells a U, from their Hartree–Fock energy, self-consistently in PBEsol without spin–orbit coupling. Its orbitals aren't orthogonalised, which can change gaps by 1 eV. A magnet starts from its ground state's order, and its orbitals' states aren't searched. On 67 crystals, four magnetic, our tests missed measured gaps by 0.5 eV on average, and by up to 2.4. Octopus calculates the U's and the bands, and Quantum ESPRESSO checks the gap with the same U's. Our own scripts read the gaps from them."}, "notes": ["Octopus calculated a U, less its J, for each shell below, from its own orbitals and occupations by ACBN0, self-consistently in PBEsol, without spin or spin–orbit coupling and with no atom moved.", "Hubbard U: Cl 3p 7.61 eV. No other shell gets one. A state counts towards a U by its share on that shell, so the U is smaller, often by half, where the shell's band mixes with another.", "The band edges were sought on the k-mesh, and at the ground state's own edges and nearest valleys."], "values": {"band_gap_by_ACBN0_in_eV": 9.09, "mean_U_of_the_most_electronegative_anion's_p_shell_by_ACBN0_in_eV": 7.6}, "structure": {"cell": {"a": 5.113}, "sites": [["Li", "4a", 0, 0, 0], ["Cl", "4b", 0.5, 0.5, 0.5]], "relaxed_in": "r²SCAN", "starting_structure": "a measured one from the Crystallography Open Database"}, "notes_on_the_results": {"notes": ["Band gap: those U's give 9.09 eV (Quantum ESPRESSO, which checks it, gives 9.15 eV). It is direct. In plain PBEsol, on the same structure, the gap is 6.18 eV."]}, "run_times": {"this_calculation": ["Octopus, PBEsol ACBN0 self-consistent DFT+U ground state with a second run without U (2 atoms, 4×4×4 k-mesh, 22×22×22 real-space grid): 34 s on 16 vCPUs (AMD EPYC)."]}}